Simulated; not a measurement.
{"formula": "Ca2BiAlO6", "space_group": "P2_1/c", "property": "lattice thermal conductivity", "of": {"temperature_K": 300}, "method": {"name": "the phonons' Boltzmann equation with three-phonon, four-phonon and isotope scattering, and wave-like tunnelling between branches, on forces from r²SCAN", "program": "The DFT code, phono3py 4.13 and FourPhonon 1.3, with our own scripts for the force constants", "known_error": "In our test of r²SCAN near 300 K on 44 crystals that are bonded in three dimensions, it lay typically 13% above single crystals' measured values and 50% above polycrystals', and one in ten was off by a factor of 2."}, "notes": ["The crystal is taken as perfectly ordered, and any mixing of its elements on one kind of site, as in a solid solution, would usually lower the conductivity, and greatly if their masses differ widely.", "The conductivity is a mean over directions, for the perfect lattice as it is at 0 K, whether or not that survives to this temperature.", "The force constants were fitted to the forces in 70 randomly displaced supercells, with Born charges found by perturbation theory with r²SCAN.", "The strongest bonds set the cubic forces' share, which says little of a loosely held atom.", "The carriers' medians are weighted by the heat that each mode carries, and that of the free path needn't be the product of the other two. These medians follow whichever modes still carry the heat, so more scattering can raise them.", "Branches are counted from the lowest at each wavevector.", "The phonons' mesh has 315 wavevectors, and a listed mode's share of the heat is that of all its equivalent wavevectors together. The modes nearest Γ also stand for the longer waves that the mesh misses, so their shares, and those of the lowest frequencies, depend on the mesh.", "Tunnelling between branches is in the conductivity, and is left out of the shares of the heat and of the medians.", "Wavevectors q are in the reciprocal axes of the conventional cell.", "The vibrations are calculated without spin–orbit coupling, which can shift them with such heavy atoms.", "The remaining notes are on the crystal's structure and ground state.", "The gap in r²SCAN is typically 20 to 30% too narrow, by our tests."], "values": {"conductivity_W_per_m_K": 4.6, "conductivity_by_axis_W_per_m_K": {"a": 4.4, "b": 4.5, "c": 4.5}, "principal_conductivities_W_per_m_K": [4.3, 4.5, 4.9], "isotopically_pure_conductivity_W_per_m_K": 4.6, "conductivity_in_100_nm_grains_W_per_m_K": 3.3, "conductivity_by_axis_within_one_100_nm_grain_W_per_m_K": {"a": 3.2, "b": 3.3, "c": 3.2}, "frequency_below_which_heat_is_carried_in_100_nm_grains_cm-1": {"50%": 83, "90%": 269}, "percent_of_heat_by_the_lowest_three_branches_in_100_nm_grains": 62, "lattice_thermal_diffusivity_mm2_per_s": 1.6, "isochoric_heat_capacity_MJ_per_m3_K": 2.77, "heat_carriers": {"median_free_path_nm": 34, "median_speed_km_per_s": 3.4, "median_lifetime_ps": 7.6, "percent_of_heat_capacity_that_carries_half_the_heat": 0.46}, "frequency_below_which_heat_is_carried_cm-1": {"50%": 64, "90%": 216}, "percent_of_heat_by_frequency_cm-1": {"0 to 50": 26, "50 to 100": 47, "100 to 150": 11, "150 to 200": 5, "200 to 250": 4, "250 to 300": 2, "300 to 350": 1, "over 350": 5}, "percent_of_heat_by_branch": {"1": 22, "2": 23, "3": 28, "4": 3, "5": 5, "6": 3, "7 to 60": 17}, "modes_that_carry_the_most_heat": [{"branch": 3, "at": "q = (1/9, 0, 0)", "equivalent_wavevectors": 2, "frequency_cm-1": 55, "speed_km_per_s": 6.3, "lifetime_ps": 23, "percent_of_heat": 4.4}, {"branch": 3, "at": "q = (0, 1/7, 0)", "equivalent_wavevectors": 2, "frequency_cm-1": 58, "speed_km_per_s": 6.4, "lifetime_ps": 18, "percent_of_heat": 4.3}, {"branch": 3, "at": "q = (1/9, 0, −1/5)", "equivalent_wavevectors": 2, "frequency_cm-1": 52, "speed_km_per_s": 6.4, "lifetime_ps": 18, "percent_of_heat": 3.5}, {"branch": 3, "at": "q = (0, 0, 1/5)", "equivalent_wavevectors": 2, "frequency_cm-1": 58, "speed_km_per_s": 6.5, "lifetime_ps": 16, "percent_of_heat": 3.3}, {"branch": 3, "at": "q = (0, 1/7, 1/5)", "equivalent_wavevectors": 4, "frequency_cm-1": 83, "speed_km_per_s": 6.1, "lifetime_ps": 9.4, "percent_of_heat": 3.0}, {"branch": 2, "at": "q = (1/9, 0, −1/5)", "equivalent_wavevectors": 2, "frequency_cm-1": 30, "speed_km_per_s": 3.8, "lifetime_ps": 44, "percent_of_heat": 2.9}, {"branch": 3, "at": "q = (1/9, 1/7, 0)", "equivalent_wavevectors": 4, "frequency_cm-1": 80, "speed_km_per_s": 6.1, "lifetime_ps": 7.6, "percent_of_heat": 2.4}, {"branch": 3, "at": "q = (1/9, 1/7, −1/5)", "equivalent_wavevectors": 4, "frequency_cm-1": 75, "speed_km_per_s": 5.8, "lifetime_ps": 7.5, "percent_of_heat": 2.2}], "heat_capacity_weighted_anharmonic_linewidth_percent_of_frequency": 2.2, "cubic_forces_at_classical_thermal_displacements_percent_of_harmonic": 16, "four_phonon_percent_of_heat_carrying_phonons_scattering": 8, "tunnelling_percent_of_conductivity": 11}, "structure": {"cell": {"a": 5.437, "b": 5.564, "c": 9.443, "beta": 124.83}, "sites": [["Ca", "4e", 0.2639, 0.0507, 0.751], ["Bi", "2a", 0, 0, 0], ["Al", "2d", 0.5, 0, 0.5], ["O", "4e", 0.1679, 0.0305, 0.2618], ["O", "4e", 0.2614, 0.694, 0.048], ["O", "4e", 0.3599, 0.2152, 0.0502]], "relaxed_in": "r²SCAN", "starting_structure": "a calculated one from the Alexandria database"}, "ground_state": {"method": "r²SCAN", "program": "dft", "energy_above_hull_meV_per_atom": 16, "magnetic_order": "none"}, "notes_on_the_results": {"notes": ["The direction of the lowest principal value lies 25° from a.", "The conductivity would be 9% higher without four-phonon scattering, and unchanged in the relaxation-time approximation.", "Our own correction for the longest sound waves, which phono3py's mesh samples poorly, gives 17% of the conductivity.", "The grains' walls are taken to scatter every phonon. The conductivity in grains includes 0.50 W/(m K) of tunnelling, which was calculated again with the walls' scattering added to the modes' widths. The values by axis within one grain include tunnelling.", "Tunnelling isn't calculated again for the mean values without four-phonon scattering and with one isotope of each element, but is held at 0.50 W/(m K).", "By the fitted force constants, the lowest optical mode at Γ is 98 cm⁻¹, moving the atoms mostly along a, with 68% of its kinetic energy on Bi, 17% on O and 14% on Ca; and the lowest mode of the waves that double the cell, at q = (0, 0, 1/2), is 73 cm⁻¹, moving the atoms mostly along a, with 59% of its kinetic energy on Bi, 21% on O and 17% on Ca. A mode can be low because its atoms are heavy, so these shares needn't show which atom is held most loosely.", "A separate calculation of its harmonic spectrum, by frozen waves, found no imaginary mode at its own wavevectors."]}, "run_times": {"this_property": ["Drawing of randomly displaced supercells: 3 s on 4 vCPUs (AMD EPYC).", "r²SCAN single point, 68 runs: from 8 s (60 atoms, 2×2×2 k-mesh) to 19 s (100 atoms, 6 k-points) on 16 vCPUs (AMD EPYC), summing to 14 min.", "r²SCAN single point, 6 runs (60 atoms, 6 k-points): 14 to 25 s each on 4 vCPUs (AMD EPYC), summing to 1.9 min.", "r²SCAN DFPT permittivity and Born charges with their ground state (20 atoms, 72 k-points, further k-points of its own for the field's response): 16 s on 16 vCPUs (AMD EPYC).", "phono3py and FourPhonon, phonon Boltzmann transport with three-phonon scattering and randomly sampled four-phonon processes, after a fit of force constants to given forces (20 atoms, 315 three-phonon q-points): 4.9 min on 16 vCPUs (AMD EPYC).", "Together these used 5.3 vCPU-hours."]}}